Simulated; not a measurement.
{"film": "amorphous In–Ga–Zn oxide (In:Ga:Zn = 4:1:1)", "defect": "one added H", "method": "Plane-wave PAW DFT in VASP 6.6.1, with the potentials In_d, Ga_d_GW, Zn, O and H, at 450 eV, in a periodic amorphous cell of about 72 metal atoms, made self-consistent at the one k-point (¼, ¼, ¼). Each run begins with a rough one in PBEsol, which in a charged cell gives a BRMIX warning, as it starts from neutral atoms. Every run is a single point at a structure that r²SCAN relaxed in our DFT code, in a cell that a learned potential had quenched. A defect's structure is a minimum from a search about one site. It needn't be the lowest there, nor its charge the stable one. The cell has one defect for about 100 O, and a uniform background cancels any charge. Its O are matched to the perfect film's by the least movement, which also names any vacant site, and a distance from the defect is from the nearest of that site and its H. r²SCAN and LAK are meta-GGAs, and HSE06 is a screened hybrid. A quadrupole coupling, as NMR sees it, is C_Q = eQV_zz/h, where V_zz is the largest principal value in size of the electric field gradient at the nucleus, with the atoms at rest and no spin. η is that tensor's asymmetry, from 0 to 1, and near 1 the sign of C_Q means little. Q is 2.85783 for ²H, −25.58 for ¹⁷O, 772 for ¹¹⁵In, 107 for ⁷¹Ga and 122 for ⁶⁷Zn, in mb (Pyykkö, Mol. Phys. 116, 1328, 2018), the last good to 8%. The cores are frozen, so their polarisation is left out. The atoms described are any H, any hydroxyl's O, the nearest metal to any H on metal and, where electrons are trapped, the nearby metal or pair of metals whose spheres gain most s electrons in r²SCAN. Beside an H, those must also match the metals that hold the electrons in our DFT code. If that leaves no O or no metal, the most changed one is added, which is that within 4 Å whose 1s level the defect moves most, up or down. In, Ga and Zn count as bonded to O within 2.65, 2.35 and 2.5 Å, and to H within 2.45, 2.2 and 2.25, and H to O within 1.3.", "film's_making": "The film is modelled by 7 cubic, periodic and stoichiometric cells of 174 atoms, with no surface and no hydrogen of their own. A learned potential cooled each from a melt, at 10 K/ps from 1,900 to 700 K, at no pressure. 1 more of this film's cells was dropped for beginning to crystallise. r²SCAN relaxed the cells to zero pressure, though a cube keeps a shear stress of about 1 GPa, and aged them: it put a vacancy (neutral, and +2) or a proton at each O, or a hydride beside each metal atom, relaxed, undid that and relaxed again, and kept any form that was over 0.04 eV lower with no O–O or metal–metal bond. A wider search can still find lower ones. A sputtered or ALD film isn't made so, and its structure may differ.", "known_errors": "Against PySCF's r²SCAN with all electrons in 11 small molecules, the gradients at In, Ga and Zn were on average 10 to 12% too small with the usual potentials, and 2 to 4% with semicore ones, which free the next s and p shells. With either they were about 4% too small at O, and 3% too large at H. In four cells of amorphous InGaZnO₄, semicore potentials raised In's by 10%, Ga's by 9% and Zn's by 4%. No value here is corrected for that. In five defects' cells with the usual potentials, a cutoff of 600 eV or four k-points moved an element's in r²SCAN by under 1% on average. No larger cell was tried, and no second code has repeated a film.", "lab_check": "Against seven measured couplings of Zn, Ga and O in crystalline oxides and hydroxides, r²SCAN's median miss was 20%, which misses our bar of 15%, LAK's 20% and HSE06's 18%. r²SCAN's were 20 to 26% too small at three Ga, 43% at the one Zn, and up to 17% too large at three O. With semicore potentials, which we tried afterwards, its median miss was 18%. We found none at In or H, or in a film.", "series": "Quadrupole couplings: added H atoms in amorphous In–Ga–Zn oxide (In:Ga:Zn = 4:1:1)", "cell": {"name": "cell 3, site 163", "atoms_with_no_defect": "In48 Ga12 Zn12 O102", "side_Å": 13.18, "film's_density_g/cm³": 6.37}, "charge": "−1", "hydrogen_is": "a hydroxyl", "atoms_within_4_Å_of_the_defect_or_described_below,_by_their_numbers_in_this_cell,_xyz_in_Å": "H 174: 0.00 0.00 0.00; O 123: 0.67 -0.68 -0.20; O 136: -1.58 0.82 0.60; Zn 62: -0.04 1.11 1.88; In 45: -0.59 -2.19 -0.80; O 125: 1.46 1.85 0.67; In 31: 2.53 0.24 -0.62; O 148: -0.09 -0.70 2.53; O 134: -1.50 -0.50 -2.10; Ga 55: -2.15 1.06 -1.17; O 163: 1.32 1.35 -2.21; Zn 65: 1.61 -1.54 2.30; In 41: 0.64 3.04 -0.98; O 113: -1.32 2.59 -1.72; O 131: 3.16 -0.85 1.18; In 40: 0.00 0.32 -3.54; O 118: -1.82 -3.03 0.57; In 34: -3.10 0.46 1.99; O 168: 1.14 -3.40 -1.01; In 28: -1.38 0.06 -6.06", "about_this_form": ["This form is a minimum in r²SCAN, but not in HSE06. Relaxing it in HSE06 in our DFT code led to another structure, with a move of 1.3 Å and a formation energy about 0.7 eV lower. All values here, HSE06's included, are at r²SCAN's structure.", "A wider search in r²SCAN has since found a lower form at this site and charge.", "Its H is bonded as at charge +1, and metals nearby trap the two further electrons. Except in Ga-rich films with no In, such forms nearly always lie over their site's form at +1 in HSE06, even with the Fermi level at the conduction edge.", "The film doesn't go back once this defect is undone, so its changes include a lasting rearrangement."], "nuclei": [{"nucleus": "²H of atom 174", "is": "a hydroxyl's H", "neighbours_(and_how_many_O_each_metal_has)": "nearest O at 0.974 and 1.88 Å; its O has In at 2.06 Å (5 O), In at 2.12 Å (6 O)", "C_Q_MHz": {"r²SCAN": 0.261, "LAK": 0.261, "HSE06": 0.263}, "η": {"r²SCAN": 0.09, "LAK": 0.09, "HSE06": 0.09}}, {"nucleus": "¹⁷O of atom 123", "is": "a hydroxyl's O", "neighbours_(and_how_many_O_each_metal_has)": "In at 2.06 Å (5 O), In at 2.12 Å (6 O); H at 0.974 Å", "from_the_defect_Å": 0.97, "in_the_perfect_film": "In at 2.00 Å (5 O), In at 2.06 Å (6 O), In at 2.19 Å (5 O)", "moved_from_there_Å": 0.76, "in_the_perfect_film_in_r²SCAN": {"C_Q_MHz": 4.72, "η": 0.73}, "C_Q_MHz": {"r²SCAN": 6.75, "LAK": 6.62, "HSE06": 6.93}, "η": {"r²SCAN": 0.68, "LAK": 0.82, "HSE06": 0.63}}, {"nucleus": "¹¹⁵In of atom 40", "is": "a metal with a share of the trapped electrons", "neighbours": "O at 2.14, 2.23 and 2.27 Å; nearest metal In at 2.88 Å", "from_the_defect_Å": 3.55, "in_the_perfect_film": "O at 2.05, 2.09, 2.15, 2.16 and 2.19 Å; nearest metal Ga at 3.17 Å", "moved_from_there_Å": 0.65, "s_electrons_gained_in_r²SCAN": 0.21, "in_the_perfect_film_in_r²SCAN": {"C_Q_MHz": -184, "η": 0.79}, "C_Q_MHz": {"r²SCAN": -257, "LAK": -273, "HSE06": -273}, "η": {"r²SCAN": 0.52, "LAK": 0.49, "HSE06": 0.5}}, {"nucleus": "¹¹⁵In of atom 28", "is": "a metal with a share of the trapped electrons", "neighbours": "O at 2.10, 2.11, 2.11, 2.15 and 2.53 Å; nearest metal In at 2.88 Å", "from_the_defect_Å": 6.21, "in_the_perfect_film": "O at 2.08, 2.09, 2.15, 2.16, 2.20 and 2.46 Å; nearest metal Zn at 2.96 Å", "moved_from_there_Å": 0.04, "s_electrons_gained_in_r²SCAN": 0.05, "in_the_perfect_film_in_r²SCAN": {"C_Q_MHz": -112, "η": 0.37}, "C_Q_MHz": {"r²SCAN": 225, "LAK": 216, "HSE06": 230}, "η": {"r²SCAN": 0.37, "LAK": 0.38, "HSE06": 0.39}}], "other_atoms_within_4_Å": {"columns": "the atom (and its neighbours), its distance from the defect in Å, C_Q in MHz in the perfect film in r²SCAN, the same here in r²SCAN, LAK and HSE06, and η here in r²SCAN", "rows": ["O 136 (InGaZn) 1.88 5.73 5.42 4.98 5.66 0.32", "Zn 62 (4 O) 2.19 23.6 26.6 26.9 26.9 0.33", "In 45 (5 O) 2.41 -380 175 174 182 0.79", "O 125 (In3Zn) 2.45 -1.09 -1.54 -1.40 -1.72 0.48", "In 31 (6 O) 2.62 -169 -162 -159 -169 0.76", "O 148 (InZn2) 2.62 -4.03 4.70 4.39 4.89 0.84", "O 134 (In2Ga2) 2.62 3.73 2.23 -2.13 -2.31 0.99", "Ga 55 (4 O) 2.67 16.2 -12.5 -12.5 -13.0 0.63", "O 163 (In4) 2.91 2.46 -2.15 -2.01 -2.22 0.39", "Zn 65 (4 O) 3.20 23.4 26.6 27.2 27.0 0.43", "In 41 (6 O) 3.26 114 98 97 104 0.20", "O 113 (In2Ga) 3.38 5.20 5.00 4.56 5.29 0.32", "O 131 (In2GaZn) 3.48 -2.93 -3.12 -2.98 -3.24 0.34", "O 118 (In2Ga) 3.58 4.90 4.38 3.96 4.67 0.34", "In 34 (5 O) 3.71 -117 -68 -66 -72 0.77", "O 168 (In3) 3.72 5.43 5.25 4.81 5.57 0.79"]}, "run_times": ["r²SCAN ground state, with core levels and field gradients, in VASP, 2 runs (174 to 175 atoms): 561 to 657 s each on 16 vCPUs (AMD EPYC).", "LAK ground state, with core levels and field gradients, in VASP (175 atoms): 689 s on 16 vCPUs (Intel Xeon).", "HSE06 ground state, with core levels and field gradients, in VASP (175 atoms): 3,423 s on 16 vCPUs (AMD EPYC)."]}